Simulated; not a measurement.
{"formula": "Tl3AsSe4", "space_group": "Pnma", "property": "electric field gradients and quadrupole couplings", "method": {"name": "r²SCAN+rVV10", "program": "dft", "known_error": "In our tests on 74 crystals, 83 quadrupole couplings of various elements lay typically 10% from the measured ones, and within 25% four times in five, though small ones can be far off."}, "notes": ["The gradients are for atoms at rest. Vzz is the tensor's principal value of largest size. A coupling is the size of eQVzz/h, for the isotope's tabulated quadrupole moment Q (Stone, IAEA, INDC(NDS)-0833, 2021). A site's number counts its element's sites in the structure's order.", "Spin–orbit coupling is left out, which can move the gradients at and beside Tl. In our tests it moved some heavy elements' by next to nothing, and Bi's in Bi₂Se₃ by over half.", "We haven't compared a gradient at Tl1 and Tl2 with measurement, so the known error doesn't cover it.", "The remaining notes are on the crystal's structure and ground state.", "Without spin–orbit coupling, a narrow gap in r²SCAN+rVV10 of a compound of Sb, Te, Hg or Tl can be too wide as well as too narrow."], "caution": "Some of these results are doubtful; see the notes after them.", "values": {"sites": {"Tl1": {"Vzz_1e21_V_per_m2": 8.52, "asymmetry": 0.88}, "Tl2": {"Vzz_1e21_V_per_m2": 5.12, "asymmetry": 0.11}, "As": {"Vzz_1e21_V_per_m2": -1.06, "asymmetry": 0.49, "Vzz_axis": "along b", "isotope": "75As", "quadrupole_coupling_size_MHz": 7.98, "highest_NQR_line_MHz": 4.15}, "Se1": {"Vzz_1e21_V_per_m2": 45.2, "asymmetry": 0.03}, "Se2": {"Vzz_1e21_V_per_m2": 44.2, "asymmetry": 0.13}, "Se3": {"Vzz_1e21_V_per_m2": 45.9, "asymmetry": 0.11}}}, "structure": {"cell": {"a": 9.147, "b": 11.038, "c": 9.403}, "sites": [["Tl", "4c", 0.1065, 0.25, 0.1146], ["Tl", "8d", 0.0645, 0.5491, 0.3081], ["As", "4c", 0.2154, 0.25, 0.5279], ["Se", "4c", 0.1879, 0.25, 0.7761], ["Se", "4c", 0.4812, 0.25, 0.0724], ["Se", "8d", 0.1534, 0.5773, 0.9654]], "relaxed_in": "r²SCAN+rVV10", "starting_structure": "a calculated one from the Materials Project"}, "ground_state": {"method": "r²SCAN+rVV10", "program": "dft", "energy_above_hull_meV_per_atom": 0, "magnetic_order": "none"}, "notes_on_the_results": {"notes": ["By Löwdin's projections, As's p orbital along the axis of Vzz holds 0.96 electrons, and the two across it 0.95 each on average. These counts move charge from anions to cations, so they compare only between sites with like neighbours, and to about 0.03 electron. In our tests an imbalance of under 0.2 electron followed the gradient poorly.", "Where the asymmetry is near 1, Vzz's sign and axis say little."]}, "run_times": {"this_property": ["r²SCAN+rVV10 single point with electric field gradients (32 atoms, 54 k-points): 33 s on 16 vCPUs (AMD EPYC).", "r²SCAN+rVV10 single point (32 atoms, 54 k-points): 57 s on 16 vCPUs (AMD EPYC).", "Together these used 24 vCPU-minutes."]}}